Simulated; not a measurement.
{"series": "Responses to fields and strains: GaN, in a cell of 48 formula units, as a film", "what_changes": "the strain", "about": "These values are gathered from the members' own records, and the series may have further members that aren't given here. A pair of members is compared in the methods that have both. The methods disagree on it if two put it in opposite orders, each by more than any stated margin, and it's otherwise too close to tell if one is within that margin. Signs are counted likewise. A percentage is null where the mean size is within the margin. Agreement between methods doesn't show that they're right.", "quantities": [{"quantity": "the wurtzite phase's static permittivity along c", "methods_and_checks": ["DFT, for one domain at 0 K, from structures that the learned potential PET-MAD proposed. Each functional has its own relaxations. Against measurements, the static permittivity of stress-free cells in r²SCAN+rVV10 had errors of +0 to +1% (2 values) in GaN."], "members": [{"member": "-3%", "r²SCAN+rVV10": 10.19, "r²SCAN": 10.28, "PBEsol": 10.79, "LDA": 10.33}, {"member": "-2%", "r²SCAN+rVV10": 10.3, "r²SCAN": 10.4, "PBEsol": 10.91, "LDA": 10.45}, {"member": "-1%", "r²SCAN+rVV10": 10.42, "r²SCAN": 10.52, "PBEsol": 11.04, "LDA": 10.57}, {"member": "0%", "r²SCAN+rVV10": 10.54, "r²SCAN": 10.63, "PBEsol": 11.19, "LDA": 10.7}, {"member": "1%", "r²SCAN+rVV10": 10.66, "r²SCAN": 10.74, "PBEsol": 11.33, "LDA": 10.83}, {"member": "2%", "r²SCAN+rVV10": 10.78, "r²SCAN": 10.85, "PBEsol": 11.48, "LDA": 10.97}, {"member": "3%", "r²SCAN+rVV10": 10.91, "r²SCAN": 10.96, "PBEsol": 11.63, "LDA": 11.11}], "agreement": {"margin": 0.05, "all methods": {"on_each_member's_sign": {"agree": 7, "disagree": 0}, "on_each_pair's_order": {"agree": 21, "disagree": 0}}, "r²SCAN against r²SCAN+rVV10": {"on_each_member's_sign": {"agree": 7, "disagree": 0}, "on_each_pair's_order": {"agree": 21, "disagree": 0}, "mean_difference": 0.0829, "mean_absolute_difference_as_percent_of_the_mean_size": 0.8, "mean_absolute_difference_in_changes_between_members_as_percent_of_their_mean_size": 6.5}, "PBEsol against r²SCAN+rVV10": {"on_each_member's_sign": {"agree": 7, "disagree": 0}, "on_each_pair's_order": {"agree": 21, "disagree": 0}, "mean_difference": 0.653, "mean_absolute_difference_as_percent_of_the_mean_size": 6.2, "mean_absolute_difference_in_changes_between_members_as_percent_of_their_mean_size": 17.6}, "LDA against r²SCAN+rVV10": {"on_each_member's_sign": {"agree": 7, "disagree": 0}, "on_each_pair's_order": {"agree": 21, "disagree": 0}, "mean_difference": 0.166, "mean_absolute_difference_as_percent_of_the_mean_size": 1.6, "mean_absolute_difference_in_changes_between_members_as_percent_of_their_mean_size": 8.3}}}, {"quantity": "the wurtzite phase's e33, in C/m²", "methods_and_checks": ["DFT, for one domain at 0 K, from structures that the learned potential PET-MAD proposed. Each functional has its own relaxations. This quantity wasn't checked against measurements in GaN."], "members": [{"member": "-3%", "r²SCAN+rVV10": 0.49, "r²SCAN": 0.43, "PBEsol": 0.46, "LDA": 0.53}, {"member": "-2%", "r²SCAN+rVV10": 0.59, "r²SCAN": 0.52, "PBEsol": 0.55, "LDA": 0.62}, {"member": "-1%", "r²SCAN+rVV10": 0.69, "r²SCAN": 0.62, "PBEsol": 0.65, "LDA": 0.71}, {"member": "0%", "r²SCAN+rVV10": 0.79, "r²SCAN": 0.73, "PBEsol": 0.75, "LDA": 0.81}, {"member": "1%", "r²SCAN+rVV10": 0.9, "r²SCAN": 0.84, "PBEsol": 0.86, "LDA": 0.92}, {"member": "2%", "r²SCAN+rVV10": 1.02, "r²SCAN": 0.96, "PBEsol": 0.97, "LDA": 1.03}, {"member": "3%", "r²SCAN+rVV10": 1.14, "r²SCAN": 1.08, "PBEsol": 1.1, "LDA": 1.15}], "agreement": {"margin": 0.015, "all methods": {"on_each_member's_sign": {"agree": 7, "disagree": 0}, "on_each_pair's_order": {"agree": 21, "disagree": 0}}, "r²SCAN against r²SCAN+rVV10": {"on_each_member's_sign": {"agree": 7, "disagree": 0}, "on_each_pair's_order": {"agree": 21, "disagree": 0}, "mean_difference": -0.0629, "mean_absolute_difference_as_percent_of_the_mean_size": 7.8, "mean_absolute_difference_in_changes_between_members_as_percent_of_their_mean_size": 1.7}, "PBEsol against r²SCAN+rVV10": {"on_each_member's_sign": {"agree": 7, "disagree": 0}, "on_each_pair's_order": {"agree": 21, "disagree": 0}, "mean_difference": -0.04, "mean_absolute_difference_as_percent_of_the_mean_size": 5.0, "mean_absolute_difference_in_changes_between_members_as_percent_of_their_mean_size": 2.0}, "LDA against r²SCAN+rVV10": {"on_each_member's_sign": {"agree": 7, "disagree": 0}, "on_each_pair's_order": {"agree": 21, "disagree": 0}, "mean_difference": 0.0214, "mean_absolute_difference_as_percent_of_the_mean_size": 2.7, "mean_absolute_difference_in_changes_between_members_as_percent_of_their_mean_size": 4.3}}}, {"quantity": "the wurtzite phase's d33 with its plane clamped, in pm/V", "methods_and_checks": ["DFT, for one domain at 0 K, from structures that the learned potential PET-MAD proposed. Each functional has its own relaxations. This quantity wasn't checked against measurements in GaN."], "members": [{"member": "-3%", "r²SCAN+rVV10": 1.04, "r²SCAN": 0.93, "PBEsol": 1.02, "LDA": 1.1}, {"member": "-2%", "r²SCAN+rVV10": 1.31, "r²SCAN": 1.17, "PBEsol": 1.29, "LDA": 1.35}, {"member": "-1%", "r²SCAN+rVV10": 1.62, "r²SCAN": 1.48, "PBEsol": 1.61, "LDA": 1.65}, {"member": "0%", "r²SCAN+rVV10": 1.96, "r²SCAN": 1.82, "PBEsol": 1.96, "LDA": 1.98}, {"member": "1%", "r²SCAN+rVV10": 2.36, "r²SCAN": 2.22, "PBEsol": 2.37, "LDA": 2.37}, {"member": "2%", "r²SCAN+rVV10": 2.81, "r²SCAN": 2.67, "PBEsol": 2.85, "LDA": 2.82}, {"member": "3%", "r²SCAN+rVV10": 3.33, "r²SCAN": 3.19, "PBEsol": 3.39, "LDA": 3.33}], "agreement": {"margin": 0.05, "all methods": {"on_each_member's_sign": {"agree": 7, "disagree": 0}, "on_each_pair's_order": {"agree": 21, "disagree": 0}}, "r²SCAN against r²SCAN+rVV10": {"on_each_member's_sign": {"agree": 7, "disagree": 0}, "on_each_pair's_order": {"agree": 21, "disagree": 0}, "mean_difference": -0.136, "mean_absolute_difference_as_percent_of_the_mean_size": 6.6, "mean_absolute_difference_in_changes_between_members_as_percent_of_their_mean_size": 0.8}, "PBEsol against r²SCAN+rVV10": {"on_each_member's_sign": {"agree": 7, "disagree": 0}, "on_each_pair's_order": {"agree": 21, "disagree": 0}, "mean_difference": 0.00857, "mean_absolute_difference_as_percent_of_the_mean_size": 1.1, "mean_absolute_difference_in_changes_between_members_as_percent_of_their_mean_size": 3.6}, "LDA against r²SCAN+rVV10": {"on_each_member's_sign": {"agree": 7, "disagree": 0}, "on_each_pair's_order": {"agree": 21, "disagree": 0}, "mean_difference": 0.0243, "mean_absolute_difference_as_percent_of_the_mean_size": 1.2, "mean_absolute_difference_in_changes_between_members_as_percent_of_their_mean_size": 2.5}}}, {"quantity": "the wurtzite phase's thickness coupling kt², in %", "methods_and_checks": ["DFT, for one domain at 0 K, from structures that the learned potential PET-MAD proposed. Each functional has its own relaxations. This quantity wasn't checked against measurements in GaN."], "members": [{"member": "-3%", "r²SCAN+rVV10": 0.6, "r²SCAN": 0.4, "PBEsol": 0.5, "LDA": 0.6}, {"member": "-2%", "r²SCAN+rVV10": 0.8, "r²SCAN": 0.7, "PBEsol": 0.7, "LDA": 0.9}, {"member": "-1%", "r²SCAN+rVV10": 1.2, "r²SCAN": 1.0, "PBEsol": 1.0, "LDA": 1.2}, {"member": "0%", "r²SCAN+rVV10": 1.6, "r²SCAN": 1.4, "PBEsol": 1.5, "LDA": 1.7}, {"member": "1%", "r²SCAN+rVV10": 2.2, "r²SCAN": 1.9, "PBEsol": 2.0, "LDA": 2.2}, {"member": "2%", "r²SCAN+rVV10": 2.9, "r²SCAN": 2.6, "PBEsol": 2.7, "LDA": 2.9}, {"member": "3%", "r²SCAN+rVV10": 3.8, "r²SCAN": 3.4, "PBEsol": 3.5, "LDA": 3.8}], "agreement": {"margin": 0.15, "all methods": {"on_each_member's_sign": {"agree": 7, "disagree": 0}, "on_each_pair's_order": {"agree": 21, "disagree": 0}}, "r²SCAN against r²SCAN+rVV10": {"on_each_member's_sign": {"agree": 7, "disagree": 0}, "on_each_pair's_order": {"agree": 21, "disagree": 0}, "mean_difference": -0.243, "mean_absolute_difference_as_percent_of_the_mean_size": 13.0, "mean_absolute_difference_in_changes_between_members_as_percent_of_their_mean_size": 8.1}, "PBEsol against r²SCAN+rVV10": {"on_each_member's_sign": {"agree": 7, "disagree": 0}, "on_each_pair's_order": {"agree": 21, "disagree": 0}, "mean_difference": -0.171, "mean_absolute_difference_as_percent_of_the_mean_size": 9.2, "mean_absolute_difference_in_changes_between_members_as_percent_of_their_mean_size": 6.1}, "LDA against r²SCAN+rVV10": {"on_each_member's_sign": {"agree": 7, "disagree": 0}, "on_each_pair's_order": {"agree": 21, "disagree": 0}, "mean_difference": 0.0286, "mean_absolute_difference_as_percent_of_the_mean_size": 1.5, "mean_absolute_difference_in_changes_between_members_as_percent_of_their_mean_size": 3.4}}}, {"quantity": "the wurtzite phase's C33, in GPa", "methods_and_checks": ["DFT, for one domain at 0 K, from structures that the learned potential PET-MAD proposed. Each functional has its own relaxations. Against measurements, the stiffness of stress-free cells in r²SCAN+rVV10 had errors of −2 to +5% (5 values) in GaN."], "members": [{"member": "-3%", "r²SCAN+rVV10": 474.0, "r²SCAN": 467.0, "PBEsol": 448.0, "LDA": 480.0}, {"member": "-2%", "r²SCAN+rVV10": 449.0, "r²SCAN": 443.0, "PBEsol": 425.0, "LDA": 455.0}, {"member": "-1%", "r²SCAN+rVV10": 426.0, "r²SCAN": 421.0, "PBEsol": 403.0, "LDA": 431.0}, {"member": "0%", "r²SCAN+rVV10": 404.0, "r²SCAN": 399.0, "PBEsol": 382.0, "LDA": 409.0}, {"member": "1%", "r²SCAN+rVV10": 383.0, "r²SCAN": 379.0, "PBEsol": 362.0, "LDA": 387.0}, {"member": "2%", "r²SCAN+rVV10": 362.0, "r²SCAN": 359.0, "PBEsol": 343.0, "LDA": 367.0}, {"member": "3%", "r²SCAN+rVV10": 343.0, "r²SCAN": 340.0, "PBEsol": 324.0, "LDA": 347.0}], "agreement": {"margin": 1.5, "all methods": {"on_each_member's_sign": {"agree": 7, "disagree": 0}, "on_each_pair's_order": {"agree": 21, "disagree": 0}}, "r²SCAN against r²SCAN+rVV10": {"on_each_member's_sign": {"agree": 7, "disagree": 0}, "on_each_pair's_order": {"agree": 21, "disagree": 0}, "mean_difference": -4.71, "mean_absolute_difference_as_percent_of_the_mean_size": 1.2, "mean_absolute_difference_in_changes_between_members_as_percent_of_their_mean_size": 3.1}, "PBEsol against r²SCAN+rVV10": {"on_each_member's_sign": {"agree": 7, "disagree": 0}, "on_each_pair's_order": {"agree": 21, "disagree": 0}, "mean_difference": -22.0, "mean_absolute_difference_as_percent_of_the_mean_size": 5.4, "mean_absolute_difference_in_changes_between_members_as_percent_of_their_mean_size": 5.4}, "LDA against r²SCAN+rVV10": {"on_each_member's_sign": {"agree": 7, "disagree": 0}, "on_each_pair's_order": {"agree": 21, "disagree": 0}, "mean_difference": 5.0, "mean_absolute_difference_as_percent_of_the_mean_size": 1.2, "mean_absolute_difference_in_changes_between_members_as_percent_of_their_mean_size": 1.6}}}]}